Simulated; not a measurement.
{"formula": "CaAl4O7", "space_group": "C2/c", "property": "electronic permittivity and Born charges", "method": {"name": "HSE06 perturbation theory, with the ions held, on the structure from r²SCAN", "program": "dft", "known_error": "In our tests of HSE06 on 19 crystals without moments, the electronic permittivity was typically 2% from the measured one, and at worst 35% too low."}, "notes": ["The indices and the reflectance, at normal incidence, hold well below the gap and above the vibrations, and the polarisability is by Clausius and Mossotti's relation. A single permittivity is a mean over directions, and the single index and the reflectance follow from the mean electronic permittivity. The principal indices are listed lowest first, and the birefringence is their spread.", "Tensors have x along a and y in the plane of a and b, and a Born tensor is that of the atom at its site's listed position, with a row for each direction of the field. An element's sites are numbered in the structure's order.", "The structure's stability wasn't tested in HSE06.", "The remaining notes are on the crystal's structure and ground state.", "A crystal with this formula and space group has been made, but this one began from another, predicted structure, and needn't have the same arrangement of atoms.", "The gap in r²SCAN is typically 20 to 30% too narrow, by our tests."], "values": {"electronic_permittivity": 2.6, "refractive_index": 1.61, "principal_refractive_indices": [1.597, 1.614, 1.626], "birefringence": 0.029, "reflectance_below_the_gap": 0.055, "electronic_polarisability_Å3_per_formula_unit": 12.3, "electronic_permittivity_tensor": [[2.63, 0, 0.02], [0, 2.55, 0], [0.02, 0, 2.62]], "born_charges_e": [{"site": "Ca", "mean": 2.27, "tensor": [[2.28, 0, 0.16], [0, 2.17, 0], [0.11, 0, 2.36]]}, {"site": "Al1", "mean": 2.76, "tensor": [[2.8, -0.1, -0.14], [-0.07, 2.56, 0.06], [-0.15, 0.11, 2.92]]}, {"site": "Al2", "mean": 2.57, "tensor": [[2.66, -0.07, 0.02], [-0.1, 2.49, -0.22], [0.07, -0.17, 2.57]]}, {"site": "O1", "mean": -1.95, "tensor": [[-2.25, 0, 0.01], [0, -1.36, 0], [0, 0, -2.24]]}, {"site": "O2", "mean": -1.83, "tensor": [[-1.76, 0.03, 0.19], [0.04, -1.62, 0.17], [0.2, 0.18, -2.12]]}, {"site": "O3", "mean": -1.84, "tensor": [[-1.45, 0.09, -0.19], [0.11, -2.47, 0.22], [-0.2, 0.17, -1.59]]}, {"site": "O4", "mean": -1.83, "tensor": [[-2.27, 0.25, 0.04], [0.16, -1.37, 0.28], [0.02, 0.27, -1.84]]}]}, "measured": ["Measured: refractive index 1.64 (single crystal, approximate, 0.4% Nd).", "Measured: size of the birefringence 0.035 (monoclinic, single crystal, at 589 nm)."], "structure": {"cell": {"a": 12.647, "b": 9.104, "c": 5.207, "beta": 98.29}, "sites": [["Ca", "4e", 0, 0.1456, 0.25], ["Al", "8f", 0.1099, 0.4414, 0.5077], ["Al", "8f", 0.1704, 0.0938, 0.7213], ["O", "4e", 0, 0.4954, 0.25], ["O", "8f", 0.1147, 0.041, -0.0057], ["O", "8f", 0.1167, 0.2557, 0.5839], ["O", "8f", 0.1908, 0.4416, 0.2343]], "relaxed_in": "r²SCAN", "starting_structure": "a calculated one from the Open Quantum Materials Database"}, "ground_state": {"method": "r²SCAN", "program": "dft", "energy_above_hull_meV_per_atom": 52, "magnetic_order": "none"}, "notes_on_the_results": {"notes": ["The remaining notes are on the crystal's structure and ground state.", "Another structure of this formula, a measured one (COD 3500014) in space group C2/c too but with its atoms arranged differently, lies 49 meV per atom below the crystal."]}, "run_times": {"this_property": ["HSE06 single point (24 atoms, 9 k-points): 8 s on 16 vCPUs (AMD EPYC).", "HSE06 DFPT permittivity and Born charges with their ground state (24 atoms, 9 k-points): 4.6 min on 16 vCPUs (AMD EPYC).", "Together these used 76 vCPU-minutes."]}}